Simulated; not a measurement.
{"formula": "Ag2Sn", "space_group": "I4/mmm", "property": "Mössbauer parameters", "of": {"nucleus": "119Sn"}, "method": {"name": "r²SCAN", "program": "dft", "known_error": "In our tests its isomer shifts missed 27 measured ones by 0.12 mm/s on average, and its splittings were typically a quarter off, and too large for tin(II)."}, "notes": ["The parameters are for atoms at rest. Velocities are for the γ ray of 23.87 keV. The splitting has the sign of eQVzz, for the excited level's tabulated quadrupole moment Q of −132 mb (Stone, IAEA, INDC(NDS)-0833, 2021).", "The isomer shift is against CaSnO₃ or SnO₂, from the density at the nucleus by a straight line that is fitted to the measured shifts of 27 sites. How well it ranks similar crystals hasn't been tested.", "Spin–orbit coupling is left out, which can move the gradients at and beside Sn. In our tests it moved some heavy elements' by next to nothing, and Bi's in Bi₂Se₃ by over half.", "The remaining notes are on the crystal's structure and ground state.", "r²SCAN puts grey tin, the reference for Sn, about 0.1 eV per atom too far below white tin, the metal (against the real difference in Mehl et al., arXiv:2010.07168). So a metal's formation energy can be about 0.1 eV too high for each Sn atom, as our fit to measured intermetallics also finds, with a wide scatter. That changes its energy above the hull only where elemental Sn is a competing phase."], "values": {"sites": {"Sn": {"isomer_shift_mm_per_s": 2.37, "quadrupole_splitting_mm_per_s": 1.08, "Vzz_1e21_V_per_m2": -13.0, "asymmetry": 0, "Vzz_axis": "along c (towards a neighbouring Ag)"}}}, "structure": {"cell": {"a": 3.693, "c": 8.771}, "sites": [["Ag", "4e", 0, 0, 0.3297], ["Sn", "2a", 0, 0, 0]], "relaxed_in": "r²SCAN", "starting_structure": "a calculated one from the Alexandria database"}, "ground_state": {"method": "r²SCAN", "program": "dft", "energy_above_hull_meV_per_atom": 83, "magnetic_order": "none"}, "notes_on_the_results": {"notes": ["By Löwdin's projections, Sn's valence shell holds 1.70 s and 3.04 p electrons, of which the p orbital along the axis of Vzz holds 1.18 electrons, and the two across it 0.93 each on average. These counts move charge from anions to cations, so they compare only between sites with like neighbours, and to about 0.03 electron. In our tests such counts followed large changes of a gradient, but not always those of about 10%. In a few test crystals an s electron was worth about +3.6 mm/s of shift, and a p electron −0.4."]}, "run_times": {"this_property": ["r²SCAN single point with electric field gradients (3 atoms, 16,200 k-points): 13 s on 16 vCPUs (AMD EPYC).", "r²SCAN single point with electric field gradients (3 atoms, 6,912 k-points): 17 s on 4 vCPUs (AMD EPYC).", "r²SCAN single point (3 atoms, 3,888 k-points): 13 s on 4 vCPUs (AMD EPYC).", "Together these used 5.5 vCPU-minutes."]}}